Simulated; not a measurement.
{"capacitor": "A film of polar (Pca2₁) ZrO₂ (001), 8 cation planes thick, at the polar bulk's lattice, on Ti-ended TiN(111) and under Mo(110)", "model": "It's a periodic stack at 0 K, which starts as one domain with abrupt, coherent interfaces, though the search may move their outermost anions. The two electrodes' slabs touch across the cell's boundary, which shorts the capacitor. The cell's area is 80.0 Å², each plane has 6 of the film's cations, and the electrodes are strained onto it. Unless a change is named, the film starts stoichiometric, with each face ending in half of a plane of O, one for each outermost cation. Polarisation is counted from the cubic fluorite's, with every O kept between its two planes of cations.", "method": "Plane-wave PAW DFT in VASP 6.6.1 at 520 eV, with 2 irreducible k-points, Gaussian smearing of 0.15 eV and no spin. For each face the learned potential PET-MAD proposed structures, from a basin-hopping search of the registry and the outermost atoms' places, at one orientation of the electrode. Where it found several low ones, they were ranked by three DFT steps each, in a film of 6 cation planes whose middle was held as in the bulk. PET-MAD alone chose the two electrodes' registry on each other. The whole stack's atoms and its third cell vector were then relaxed in r²SCAN+rVV10, with PET-MAD proposing the steps. Every other method is a single point on that structure. A barrier is the distance from the Fermi level to the film's band edge, extrapolated to its outermost cations along the straight line of the electrostatic potential at its middle's atoms, whose slope is the field. In a polar (001) fluorite that line is fitted with a tail from each face, which falls to 31% a plane, so its field is the one that the middle would have without the faces' distortions. r²SCAN+rVV10's edges are those of a crystal that repeats the film's middle, on a Γ-centred mesh and without spin–orbit coupling. Each other method's edges are those, moved by its difference from r²SCAN+rVV10 in the bulk. r²SCAN+rVV10, PBEsol, LDA and RPBE, whose gaps are too small, are each self-consistent in the whole stack, as is TASK, whose gap is wider. The values with HSE06's edges keep r²SCAN+rVV10's potential and Fermi level in the stack. The polarisation is the Berry phase of the crystal that repeats the middle, and the displacement field adds the electrons' response to the film's field, by PBEsol's optical permittivity. A layer's offset is null where it lacks a fifth or more of the bulk's anions. A contact is a pair within 1.2 times the sum of its covalent radii, and isn't a bond where anions lie between two metals.", "known_errors": "These ideal interfaces miss our marks against measured ones, which are rough, oxidised and full of defects. Our 52 barriers with HSE06's edges are a mean of 0.6 eV (28%) off, counting three that we couldn't calculate as wholly wrong, and their changes between electrodes 0.47 eV (94%), with 71% of signs right. In GaN the Fermi level always came out too near the valence band, by up to 1.2 eV. In our own tests, HSE06 in the whole stack differed from its edges alone by a mean of 0.15 eV, and by up to 0.7 (25%). An electrode twice as thick moved two stacks' barriers by up to 0.07 eV (3%), and Quantum ESPRESSO matched VASP's PBEsol barriers to a mean of 0.01 eV (under 1%). The barriers' changes on switching also miss our mark. Eight are a mean of 0.7 eV (130%) from measured ones, which is worse than guessing no change. SrRuO₃'s screening length on BaTiO₃ is 2.1 and 3.4 times two measured ones. An electrode twice as thick moved two stacks' changes by 0.05 eV (14 and 10%). The four built-in voltages that we checked against measurements were a mean of 1.3 V (about 190%) off, and two had the wrong sign. These energies have no measured values to be checked against. Faces of nearly the same energy can have very different barriers, and the search can miss a lower one. Between HfO₂, Hf₀.₅Zr₀.₅O₂ and ZrO₂ on one electrode, beyond the usual shift between those films, 30% of the barriers differed by over 0.25 eV (14% of their mean), and the worst by 2.5 eV, which can reverse the change on switching. So such a difference may come from the face that was found, and not from the film or electrode.", "numerical_checks": {"polarised_upwards": "The relaxation took 6 DFT points, and left a largest force of 0.020 eV/Å. With the faces' tails fitted, r²SCAN+rVV10's voltage across the film, as the top's barrier less the bottom's, is 0.62 V, where a plain line gives 0.44. A single point with spin ended with moments of up to 0.33 µB, on Ti, and an energy 0.107 eV a cell lower. A finer k-mesh moves PBEsol's barriers by up to 0.012 eV (0.3% of its gap), and the voltage across the film from 0.561 to 0.569 V (by 1%). Spin moves r²SCAN+rVV10's barriers by up to 0.011 eV (0.3% of its gap), and the voltage across the film from 0.624 to 0.638 V (by 2%).", "polarised_downwards": "The relaxation took 13 DFT points, and left a largest force of 0.023 eV/Å. With the faces' tails fitted, r²SCAN+rVV10's voltage across the film, as the top's barrier less the bottom's, is 1.11 V, where a plain line gives 1.15. A single point with spin kept some moments, but changed the energy by under 0.005 eV a cell, which is too little to tell whether the stack is magnetic. A finer k-mesh moves PBEsol's barriers by up to 0.008 eV (0.2% of its gap), and the voltage across the film from 0.916 to 0.926 V (by 1%)."}, "doubts": ["Some of these results are doubtful; see the notes after them."], "the_film's_bulk": {"lattice": "stress-free", "atoms_in_its_cell": 12, "that_cell's_r²SCAN+rVV10_edges_A": [5.269, 5.059, 5.081], "angles_deg": [90.0, 90.0, 90.0], "gaps_eV": {"r²SCAN+rVV10": 4.39, "PBEsol": 3.83, "LDA": 3.79, "RPBE": 3.93, "TASK": 5.1, "HSE06": 5.53}, "the_polar_phase's_r²SCAN+rVV10_polarisation_across_the_film_uC_per_cm2": 54.3, "its_PBEsol_optical_permittivity": 5.43}, "the_bottom_electrode": {"crystal": "rock-salt TiN", "face": "Ti-ended TiN(111)", "r²SCAN+rVV10_bulk_a_b_c_A": [4.222, 4.222, 4.222], "principal_strains_to_fit_the_film_percent": [1.9, 1.7], "atomic_planes": 7, "atoms_in_its_first_plane": {"Ti": 10}}, "the_top_electrode": {"crystal": "bcc Mo", "face": "Mo(110)", "r²SCAN+rVV10_bulk_a_b_c_A": [3.14, 3.14, 3.14], "principal_strains_to_fit_the_film_percent": [3.0, 1.2], "atomic_planes": 5, "atoms_in_its_first_plane": {"Mo": 11}}, "on_switching": {"about": "Each polarity has its own lowest interfaces, so these include any change in their bonding or registry, which a real electrode may not follow. The effective screening length is ε₀ times the barrier's change over the displacement field's, and is negative where that bonding outweighs the imperfect screening.", "the_bottom_electrode": {"electron_barrier_with_the_polarisation_pointing_away_less_towards_it_eV": {"r²SCAN+rVV10": 0.65, "PBEsol": 0.52, "LDA": 0.51, "RPBE": 0.56, "TASK": 0.84, "the_methods_agree_in_sign": "yes", "PBEsol_on_a_finer_k-mesh": 0.53, "r²SCAN+rVV10_with_spin": 0.65}, "r²SCAN+rVV10_effective_screening_length_A": 0.059}, "the_top_electrode": {"electron_barrier_with_the_polarisation_pointing_away_less_towards_it_eV": {"r²SCAN+rVV10": -0.17, "PBEsol": -0.17, "LDA": -0.16, "RPBE": -0.17, "TASK": -0.2, "the_methods_agree_in_sign": "yes", "PBEsol_on_a_finer_k-mesh": -0.17, "r²SCAN+rVV10_with_spin": -0.18}, "r²SCAN+rVV10_effective_screening_length_A": -0.015}, "built-in_voltage_as_the_top's_electron_barrier_less_the_bottom's_interpolated_to_no_displacement_field_V": {"r²SCAN+rVV10": 0.93, "PBEsol": 0.78, "LDA": 0.75, "RPBE": 0.83, "TASK": 1.12, "the_methods_agree_in_sign": "yes"}, "mean_of_the_two_electron_barriers_upwards_less_downwards_eV": {"r²SCAN+rVV10": 0.41, "PBEsol": 0.34, "LDA": 0.33, "RPBE": 0.37, "TASK": 0.52, "the_methods_agree_in_sign": "yes"}, "energy_polarised_upwards_less_downwards_J_per_m2": {"r²SCAN+rVV10": -0.67, "PBEsol": -0.54, "LDA": -0.46, "RPBE": -0.69, "the_methods_agree_in_sign": "yes", "PBEsol_on_a_finer_k-mesh": -0.52, "r²SCAN+rVV10_with_spin": -0.69}, "r²SCAN+rVV10_voltage_on_the_top_electrode_that_would_make_both_equally_stable_to_first_order_V": 0.68}, "polarised_upwards": {"outcome": "It stays polar, with 109% of the bulk's polarisation across its middle.", "between_the_outermost_cation_planes_A": 17.68, "barriers_at_the_bottom_and_top_eV": {"HSE06's edges on r²SCAN+rVV10's line-up": {"for_electrons": [1.29, 1.92], "for_holes": [4.26, 3.64]}, "r²SCAN+rVV10": {"for_electrons": [0.88, 1.51], "for_holes": [3.54, 2.91]}, "PBEsol": {"for_electrons": [0.73, 1.29], "for_holes": [3.13, 2.56]}, "LDA": {"for_electrons": [0.71, 1.24], "for_holes": [3.11, 2.57]}, "RPBE": {"for_electrons": [0.76, 1.35], "for_holes": [3.2, 2.61]}, "TASK": {"for_electrons": [1.07, 1.79], "for_holes": [4.06, 3.33]}, "PBEsol_on_a_finer_k-mesh": {"for_electrons": [0.73, 1.3], "for_holes": [3.12, 2.55]}, "r²SCAN+rVV10_with_spin": {"for_electrons": [0.88, 1.52], "for_holes": [3.54, 2.9]}}, "upward_field_in_the_film_MV_per_cm": {"r²SCAN+rVV10": 3.5, "PBEsol": 3.2, "LDA": 3.0, "RPBE": 3.3, "TASK": 4.1}, "r²SCAN+rVV10_in_the_middle": {"upward_polarisation_of_its_structure_at_no_field_uC_per_cm2": 59.5, "upward_displacement_field_uC_per_cm2": 61.2, "strain_across_the_film_percent": -0.2}, "r²SCAN+rVV10_cation_planes_from_the_bottom": {"height_A": [0.0, 2.5, 5.04, 7.58, 10.12, 12.65, 15.18, 17.68], "cations'_offset_above_their_layer's_anions_A": [null, 0.3, 0.31, 0.31, 0.32, 0.32, 0.32, null], "that_offset_in_the_bulk_A": [0.29, 0.29, 0.29, 0.29, 0.29, 0.29, 0.29, 0.29], "states_at_the_Fermi_level_per_eV_and_cation": [0.22, 0.013, 0.0012, 0.00011, 5.8e-05, 0.0006, 0.0077, 0.13], "cations'_mean_Bader_charge_e": [2.25, 2.67, 2.68, 2.68, 2.68, 2.68, 2.67, 2.25]}, "r²SCAN+rVV10_interfaces": {"bottom": {"outermost_cations_to_the_electrode's_first_plane_A": 2.82, "that_plane's_buckling_A": 0.16, "outermost_non-metals'_heights_beyond_those_cations_A": {"O": [1.48, 1.53, 1.57, 1.58, 1.67, 1.68]}, "contacts_from_the_film_to_the_electrode": [{"pair": "O–Ti", "per_nm2": 22.5, "shortest_and_mean_A": [2.08, 2.15]}, {"pair": "Zr–Ti", "per_nm2": 25.0, "shortest_and_mean_A": [2.94, 3.46]}], "Bader_charge_of_the_electrode's_nearer_half_e_per_nm2": 6.06, "outermost_non-metals'_mean_Bader_charges_e": {"O": -1.41}, "search": "PET-MAD relaxed 192 structures, and DFT tried 4. In J/m² over the chosen one they had 0.03, 0.00, 0.02, 0.06 in r²SCAN+rVV10, roughly, and -0.03, 0.00, 0.00, 0.08 on PET-MAD."}, "top": {"outermost_cations_to_the_electrode's_first_plane_A": 2.55, "that_plane's_buckling_A": 0.36, "outermost_non-metals'_heights_beyond_those_cations_A": {"O": [0.25, 0.35, 0.46, 0.79, 0.82, 1.13]}, "contacts_from_the_film_to_the_electrode": [{"pair": "O–Mo", "per_nm2": 11.3, "shortest_and_mean_A": [2.12, 2.18]}, {"pair": "Zr–Mo", "per_nm2": 27.5, "shortest_and_mean_A": [2.79, 3.22]}], "Bader_charge_of_the_electrode's_nearer_half_e_per_nm2": 0.28, "outermost_non-metals'_mean_Bader_charges_e": {"O": -1.27}, "search": "PET-MAD relaxed 192 structures, and DFT tried 4. In J/m² over the chosen one they had 0.16, 0.07, 0.00, 0.05 in r²SCAN+rVV10, roughly, and -0.09, -0.02, 0.00, 0.00 on PET-MAD."}}, "r²SCAN+rVV10_structure": {"formula": "O96Zr48Mo55Ti40N30", "cell_A": [[5.269, 0.0, 0.0], [0.0, 15.177, 0.0], [-2.223, -4.036, 41.096]], "only_these_atoms_are_printed": "those from 0.7 Å inside the outermost cations' planes to 3.7 Å outside", "atoms_x_y_z_A": "Ti 0.68 4.48 -2.90; Ti 3.33 2.98 -2.89; Ti 3.23 6.01 -2.84; Ti 0.68 10.50 -2.82; Ti 3.29 12.13 -2.82; Ti 0.58 1.50 -2.80; Ti 3.19 9.03 -2.79; Ti 0.56 7.51 -2.79; Ti 3.30 15.15 -2.75; Ti 0.65 13.62 -2.75; O 1.56 3.04 -1.68; O 4.20 4.49 -1.67; O 1.46 5.99 -1.58; O 4.01 7.49 -1.57; O 4.10 1.56 -1.53; O 1.42 8.93 -1.48; Zr 2.50 7.60 -0.04; Zr 5.13 15.14 -0.03; Zr 5.20 10.09 0.00; Zr 2.60 2.47 0.02; Zr 2.51 12.66 0.02; Zr 5.23 5.06 0.04; Zr 0.29 2.61 17.58; Zr 2.80 5.10 17.63; Zr 0.16 7.68 17.68; Zr 2.78 14.97 17.72; Zr 0.10 12.77 17.74; Zr 2.81 9.88 17.75; O 2.10 6.98 17.93; O 4.71 5.82 18.04; O 4.21 11.21 18.15; O 1.87 1.45 18.47; O 1.55 11.41 18.50; O 1.28 4.01 18.82; Mo 2.14 7.34 20.07; Mo 0.81 0.30 20.12; Mo 4.86 5.89 20.15; Mo 1.42 12.78 20.20; Mo 3.16 1.76 20.23; Mo 1.53 10.01 20.23; Mo 3.80 14.14 20.23; Mo 4.12 11.39 20.26; Mo 4.47 8.62 20.27; Mo 0.13 3.11 20.42; Mo 2.57 4.51 20.43"}}, "polarised_downwards": {"outcome": "It stays polar, with 74% of the bulk's polarisation across its middle.", "between_the_outermost_cation_planes_A": 17.62, "barriers_at_the_bottom_and_top_eV": {"HSE06's edges on r²SCAN+rVV10's line-up": {"for_electrons": [0.64, 1.75], "for_holes": [4.93, 3.82]}, "r²SCAN+rVV10": {"for_electrons": [0.23, 1.34], "for_holes": [4.2, 3.09]}, "PBEsol": {"for_electrons": [0.21, 1.12], "for_holes": [3.65, 2.74]}, "LDA": {"for_electrons": [0.2, 1.09], "for_holes": [3.62, 2.74]}, "RPBE": {"for_electrons": [0.2, 1.17], "for_holes": [3.77, 2.79]}, "TASK": {"for_electrons": [0.23, 1.59], "for_holes": [4.9, 3.54]}, "PBEsol_on_a_finer_k-mesh": {"for_electrons": [0.21, 1.13], "for_holes": [3.66, 2.73]}}, "upward_field_in_the_film_MV_per_cm": {"r²SCAN+rVV10": 6.3, "PBEsol": 5.2, "LDA": 5.0, "RPBE": 5.5, "TASK": 7.7}, "r²SCAN+rVV10_in_the_middle": {"upward_polarisation_of_its_structure_at_no_field_uC_per_cm2": -40.2, "upward_displacement_field_uC_per_cm2": -37.2, "strain_across_the_film_percent": 0.3}, "r²SCAN+rVV10_cation_planes_from_the_bottom": {"height_A": [0.0, 2.33, 4.91, 7.46, 10.0, 12.55, 15.12, 17.62], "cations'_offset_above_their_layer's_anions_A": [null, -0.21, -0.22, -0.23, -0.22, -0.22, -0.2, null], "that_offset_in_the_bulk_A": [-0.29, -0.29, -0.29, -0.29, -0.29, -0.29, -0.29, -0.29], "states_at_the_Fermi_level_per_eV_and_cation": [0.35, 0.075, 0.016, 0.0011, 0.00021, 0.00051, 0.0077, 0.1], "nearest_phase_of_each_pair_of_neighbouring_layers": ["polar downwards, but distorted", "polar downwards", "polar downwards", "polar downwards", "polar downwards", "polar downwards", "polar downwards"], "cations'_mean_Bader_charge_e": [1.92, 2.64, 2.68, 2.68, 2.68, 2.68, 2.68, 2.42]}, "r²SCAN+rVV10_interfaces": {"bottom": {"outermost_cations_to_the_electrode's_first_plane_A": 2.61, "that_plane's_buckling_A": 0.28, "outermost_non-metals'_heights_beyond_those_cations_A": {"O": [1.28, 1.29, 1.32, 1.36, 1.52, 1.53]}, "contacts_from_the_film_to_the_electrode": [{"pair": "O–Ti", "per_nm2": 22.5, "shortest_and_mean_A": [2.01, 2.15]}, {"pair": "Zr–Ti", "per_nm2": 23.8, "shortest_and_mean_A": [2.75, 3.25]}], "the_film_is_reconstructed_here": "Its atoms under the outermost cations lie up to 0.7 Å from the bulk's sites.", "Bader_charge_of_the_electrode's_nearer_half_e_per_nm2": 5.66, "outermost_non-metals'_mean_Bader_charges_e": {"O": -1.42}, "search": "PET-MAD relaxed 192 structures, and DFT tried 4. In J/m² over the chosen one they had 0.04, 0.00, 0.00, 0.06 in r²SCAN+rVV10, roughly, and -0.00, 0.00, 0.04, 0.44 on PET-MAD."}, "top": {"outermost_cations_to_the_electrode's_first_plane_A": 2.75, "that_plane's_buckling_A": 0.3, "outermost_non-metals'_heights_beyond_those_cations_A": {"O": [1.09, 1.12, 1.17, 1.3, 1.33, 1.46]}, "contacts_from_the_film_to_the_electrode": [{"pair": "O–Mo", "per_nm2": 18.8, "shortest_and_mean_A": [2.08, 2.19]}, {"pair": "Zr–Mo", "per_nm2": 27.5, "shortest_and_mean_A": [2.92, 3.4]}], "Bader_charge_of_the_electrode's_nearer_half_e_per_nm2": 2.81, "outermost_non-metals'_mean_Bader_charges_e": {"O": -1.25}, "search": "PET-MAD relaxed 192 structures, and DFT tried 4. In J/m² over the chosen one they had 0.00, 0.04, 0.07, 0.21 in r²SCAN+rVV10, roughly, and 0.00, 0.04, 0.13, 0.20 on PET-MAD."}}, "r²SCAN+rVV10_structure": {"formula": "O96Zr48Ti40N30Mo55", "cell_A": [[5.269, 0.0, 0.0], [0.0, 15.177, 0.0], [-1.438, -7.269, 41.034]], "only_these_atoms_are_printed": "those from 0.7 Å inside the outermost cations' planes to 3.7 Å outside", "atoms_x_y_z_A": "N 5.24 13.74 -3.69; N 5.16 1.57 -3.69; N 2.55 0.07 -3.68; Ti 3.56 10.72 -2.71; Ti 0.92 12.15 -2.70; Ti 3.34 4.58 -2.70; Ti 0.70 3.14 -2.69; Ti 0.78 6.09 -2.62; Ti 0.84 9.17 -2.59; Ti 3.41 1.62 -2.59; Ti 3.48 13.71 -2.58; Ti 3.48 7.63 -2.46; Ti 0.82 0.08 -2.43; O 1.80 10.77 -1.53; O 4.42 12.10 -1.52; O 1.53 4.48 -1.36; O 4.16 3.30 -1.32; O 4.46 9.29 -1.29; O 1.83 13.57 -1.28; Zr 0.34 2.52 -0.01; Zr 3.02 5.07 -0.01; Zr 0.19 7.71 0.00; Zr 0.21 12.96 0.01; Zr 2.81 15.14 0.01; Zr 2.85 9.88 0.01; O 4.42 13.65 16.94; Zr 0.15 10.17 17.53; Zr 2.66 12.68 17.59; Zr 0.20 5.15 17.62; Zr 2.86 2.44 17.63; Zr 2.84 7.52 17.64; Zr 0.22 0.14 17.70; O 4.67 6.87 18.71; O 2.02 0.81 18.74; O 4.59 1.74 18.78; O 1.92 5.98 18.92; O 1.17 11.49 18.94; O 3.95 10.19 19.08; Mo 0.13 13.06 20.22; Mo 2.28 14.42 20.24; Mo 0.93 7.51 20.26; Mo 4.34 3.29 20.30; Mo 3.77 5.88 20.31; Mo 2.90 11.66 20.33; Mo 1.43 4.56 20.42; Mo 0.38 10.17 20.43; Mo 3.19 8.82 20.48; Mo 1.89 2.00 20.50; Mo 4.63 0.50 20.52"}}, "notes_on_the_results": {"doubts": ["With the film polarised downwards, in r²SCAN+rVV10 a band edge at a face is within 0.3 eV of the Fermi level or past it, so carriers may spill into the film and screen it more than they would with the true gap.", "With the film polarised downwards, the bottom face's electron barrier hardly rises from PBEsol to r²SCAN+rVV10, though the gap does, so electrons in the film probably pin it, and its value with HSE06's edges may be too high."]}, "run_times": ["r²SCAN+rVV10 relaxation of the film's bulk crystal in VASP (12 atoms): 608 s on 32 vCPUs (AMD EPYC).", "r²SCAN+rVV10, PBEsol, LDA, RPBE, TASK band edges of the film's bulk crystal in VASP (12 atoms): 92 s on 32 vCPUs (AMD EPYC).", "HSE06 band edges of the film's bulk crystal in VASP (12 atoms): 2,387 s on 32 vCPUs (AMD EPYC).", "r²SCAN+rVV10 Berry phases and PBEsol optical permittivity of the film's bulk crystal in VASP (12 atoms): 736 s on 32 vCPUs (AMD EPYC).", "r²SCAN+rVV10 relaxation of an electrode's bulk crystal in VASP, 2 runs (2 to 8 atoms): 164 to 752 s each on 16 vCPUs (AMD EPYC).", "search for an interface's structure with the learned potential PET-MAD, 4 runs (127 to 142 atoms): 561 to 816 s each on 32 vCPUs (AMD EPYC).", "first relaxation of a capacitor with the learned potential PET-MAD, 16 runs (163 to 269 atoms): 13 to 34 s each on 8 vCPUs (AMD EPYC, Intel Xeon).", "r²SCAN+rVV10 relaxation of a capacitor in VASP, with steps from PET-MAD, 17 runs (163 to 269 atoms): 1,697 to 19,384 s each on 32 vCPUs (AMD EPYC, Intel Xeon).", "search for the contact between two electrodes with the learned potential PET-MAD (125 atoms): 53 s on 32 vCPUs (AMD EPYC).", "r²SCAN+rVV10 single point of a capacitor in VASP, with Bader charges by critic2, 2 runs (269 atoms): 3,263 to 3,845 s each on 32 vCPUs (AMD EPYC).", "PBEsol, LDA, RPBE single points of a capacitor in VASP, 2 runs (269 atoms): 5,033 to 6,279 s each on 32 vCPUs (AMD EPYC).", "PBEsol single point of a capacitor in VASP, 2 runs (269 atoms): 3,999 to 4,560 s each on 32 vCPUs (AMD EPYC).", "r²SCAN+rVV10 single point of a capacitor with spin in VASP, 2 runs (269 atoms): 6,929 to 7,392 s each on 32 vCPUs (AMD EPYC, Intel Xeon).", "TASK single point of a capacitor in VASP, 2 runs (269 atoms): 2,643 to 11,232 s each on 32 vCPUs (AMD EPYC).", "r²SCAN+rVV10 band edges and Berry phase of a crystal that repeats the film's middle in VASP, 2 runs (12 atoms): 77 to 110 s each on 32 vCPUs (AMD EPYC, Intel Xeon)."]}